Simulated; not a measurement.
{"formula": "Zn4Al5", "space_group": "I4/mmm", "property": "optical response and colour of a metal", "method": {"name": "r²SCAN", "program": "dft", "known_error": "In our tests on 21 metals, its reflectance near 633 nm missed the measured one by 4 percentage points in the median, but by 19 to 28 in copper, TiN and AuAl₂, and in an earlier test by 38 in VN."}, "notes": ["The spectrum is that of independent particles, without local fields or spin–orbit coupling. The free electrons' damping isn't calculated, but taken as 0.1 eV. The transitions between bands are smeared by 0.1 eV, and their lifetimes, which would smooth peaks and dips, are left out.", "A reflectance is a flat surface's at normal incidence, and the colour is that of its mirror reflection in daylight. They and ε are means over polarisations. The film is free-standing and has that mean ε, and the sunlight is AM1.5G. The sphere is far smaller than the wavelength, and a value for a range is a mean over photon energy. The dip is the lowest clear local minimum from 390 to 750 nm, and its place is only rough.", "The lowest plasmon is taken as the first energy at which ε₁ rises through zero with an ε₂ under 2, or under 5 if that zero is sharp. The strongest peak of energy loss can lie far higher. Over 8 eV ε₁ often grazes zero, so the plasmon can be many eV wide, and another zero could have counted. Its energy hasn't been tested against measurement."], "values": {"unscreened_plasma_energy_of_free_electrons_eV": 11.04, "least_unscreened_plasma_energy_over_polarisations_eV": 10.83, "polarisation_of_plasmon_and_onset": "none, as they are those of the mean ε", "lowest_plasmon_eV": 14.74, "interband_onset_eV": null, "reflectance_percent": {"450 nm": 87, "550 nm": 82, "633 nm": 72, "650 nm": 71}, "permittivity_at_633_nm": {"ε1": -19, "ε2": 37}, "dip_in_reflectance": {"wavelength_nm": 660, "reflectance_percent": 70}, "interband_ε2": {"0.5 eV": 75, "0.75 eV": 44, "1 eV": 17, "1.25 eV": 9.7, "1.5 eV": 8.8, "2 eV": 38, "3 eV": 9.4, "5 eV": 1.4}, "plasmonic_quality_−ε1/ε2_at_633_nm": 0.5, "colour_CIELAB": {"L*": 92, "a*": -4, "b*": -4, "C*": 6}, "sunlight_absorbed_by_an_opaque_piece_percent": 12, "daylight_through_a_10_nm_film_percent": 7, "width_of_hyperbolic_range_eV": 0.0, "absorption_of_a_small_sphere_in_water_um2_per_um3": {"400 to 700 nm": 4.5, "700 to 1350 nm": 1.1}, "mean_interband_ε2_from_800_to_2500_nm": 25}, "structure": {"cell": {"a": 8.348, "c": 3.974}, "sites": [["Zn", "8i", 0.3365, 0, 0], ["Al", "2a", 0, 0, 0], ["Al", "8h", 0.3318, 0.3318, 0]], "relaxed_in": "r²SCAN", "starting_structure": "a calculated one from the Alexandria database"}, "ground_state": {"method": "r²SCAN", "program": "dft", "energy_above_hull_meV_per_atom": 39, "magnetic_order": "none"}, "notes_on_the_results": {"notes": ["The free electrons' plasma energy is 11.04 eV (10.8 across c and 11.5 along c). With the transitions between bands, the lowest plasmon lies at 14.74 eV, where the mean ε₁ rises through zero and ε₂, with the free electrons' part, is 0.37.", "Up to 8 eV, the mean ε₂ of the transitions between bands has a local peak of 40 at 2.1 eV. It is already over 1 at 0.3 eV, the lowest energy that is looked at, so no onset is given. A clear window, in which it stays under 1 just above the plasmon, is looked for only where the plasmon lies under 5 eV.", "At 633 nm, depending on the polarisation, it reflects 70% across c and 77% along c, a contrast of 6 points by the unrounded values.", "Between 0.5 and 5 eV, a small sphere of it in water absorbs with its most prominent peak at 1.83 eV, where its cross-section for each volume is 6.1 μm² per μm³ and ε is −15 + 23i for the polarisation that absorbs most. By 5 eV that cross-section has risen further, to 30. The sphere's plasmon needs ε₁ near −3.5 and a small ε₂."]}, "run_times": {"this_property": ["r²SCAN single point with independent-particle optics (9 atoms, 648 k-points, 77 bands, k·p interpolation between the k-points): 51 s on 4 vCPUs (AMD EPYC)."]}}